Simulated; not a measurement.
{"formula": "TlThSe2Cl", "space_group": "P2_1/m", "property": "relaxed structure and formation energy", "method": {"name": "r²SCAN+rVV10", "program": "our DFT code"}, "notes": ["A learned potential took the relaxation's first steps, and DFT finished it. No distortion of lower symmetry was looked for, except any that an order of spins or orbitals brings, so the crystal may be unstable against one.", "The values with spin–orbit coupling rest on a further run, with no atom moved. All the others leave it out. In our tests on ThN and ThTe, the coupling raised the formation energy by 0.01 eV per atom in our DFT code, but by 0.06 and 0.03 in VASP.", "The hull is built from a list of measured and predicted phases of these elements, in the same method. Most of those were relaxed by a learned potential and then loosely by DFT, which in a few left the potential's cell as it was.", "In our tests the cohesive energies of Th to Cm missed by up to 1 eV per atom.", "Without spin–orbit coupling, which lowers free atoms of Tl, Pb, Bi and Po, the cohesive energy is too high.", "A label such as Se1 counts that element's sites, in the structure's order.", "The formation energy is relative to hcp Tl, fcc Th, trigonal Se and Cl₂ molecules.", "Our list of phases has no other structure of this formula, so none was compared.", "Thorium has no stable isotope, so this crystal is radioactive.", "Without spin–orbit coupling, the gap in r²SCAN+rVV10 of a halide of Tl or Pb is typically about 10% too narrow."], "values": {"formation_energy_eV_per_atom": -1.665, "energy_above_hull_meV_per_atom": 59, "cohesive_energy_eV_per_atom": 4.75, "band_gap_eV": 2.39, "gap_is_direct": false, "least_direct_gap_eV": 2.6, "density_g_per_cm3": 6.33, "volume_Å3_per_atom": 33.05, "magnetic_order": "none", "formation_energy_with_spin_orbit_eV_per_atom": -1.633, "band_gap_with_spin_orbit_eV": 2.36, "least_direct_gap_with_spin_orbit_eV": 2.54, "dimensions_of_bonding": 3, "is_polar": false, "nearest_neighbours_Å": {"Th–Cl": 2.64, "Th–Se": 2.87, "Tl–Se": 3.27}, "neighbours": {"Tl": "5 Se (1 at 3.27, 2 at 3.36 and 2 at 3.39 Å) and 2 Cl at 3.29 Å", "Th": "1 Cl at 2.64 Å and 5 Se (2 at 2.87, 2 at 2.96 and 1 at 2.97 Å) [ThClSe₅ octahedron, angles 83 to 96°]", "Se1": "2 Th at 2.87 Å (96° apart) and 3 Tl (1 at 3.27 and 2 at 3.36 Å)", "Se2": "3 Th (2 at 2.96 and 1 at 2.97 Å) and 2 Tl at 3.39 Å", "Cl": "1 Th at 2.64 Å and 2 Tl at 3.29 Å"}, "lowest_mixture_of_other_formulas": [{"formula": "Tl2ThSe3", "space_group": "C2/m", "share_of_atoms": 0.4, "formation_energy_eV_per_atom": -1.264, "structure_is_from": "Alexandria"}, {"formula": "ThSe2", "space_group": "Pnma", "share_of_atoms": 0.3, "formation_energy_eV_per_atom": -2.036, "structure_is_from": "the Materials Project"}, {"formula": "Tl2ThCl6", "space_group": "C2/c", "share_of_atoms": 0.3, "formation_energy_eV_per_atom": -2.025, "structure_is_by_analogy": true}], "energy_above_that_mixture_meV_per_atom": 59}, "structure": {"cell": {"a": 8.897, "b": 4.271, "c": 9.039, "beta": 105.77}, "sites": [["Tl", "2e", 0.1905, 0.25, 0.2411], ["Th", "2e", 0.6881, 0.25, 0.1711], ["Se", "2e", 0.1107, 0.25, 0.8663], ["Se", "2e", 0.5433, 0.25, 0.8333], ["Cl", "2e", 0.7776, 0.25, 0.4751]], "relaxed_in": "r²SCAN+rVV10", "before_relaxation": {"source": "a calculated one from the Alexandria database", "space_group": "P2_1/m", "cell": {"a": 9.133, "b": 4.303, "c": 9.209, "beta": 105}, "sites": [["Tl", "2e", 0.1813, 0.25, 0.2268], ["Th", "2e", 0.6779, 0.25, 0.1739], ["Se", "2e", 0.1212, 0.25, 0.8566], ["Se", "2e", 0.5497, 0.25, 0.8415], ["Cl", "2e", 0.7435, 0.25, 0.4708]]}}, "notes_on_the_results": {"notes": ["Through its 5 Se and 2 Cl, Tl shares faces with 2 Tl, edges with 2 Tl and 4 Th, and corners with 6 Th. Through its 5 Se and 1 Cl, Th shares edges with 4 Tl and 4 Th, and corners with 6 Tl.", "No moments survive from a start with parallel spins.", "The band gap is indirect, from the zone-boundary point k = (0.5, 0, −0.5) to Γ. The least direct gap lies at the zone-boundary point k = (0.5, 0, 0). Here k is in the reciprocal axes of the conventional cell."], "on_the_method": {"known_error": "On compounds with a large volume per atom in our tests, it missed measured formation enthalpies by 0.06 eV per atom and volumes by 1.7% on average. Its competing phases and elements may have used any of our builds. Put on one zero, their energies agreed within 0.13 meV per atom in nine of ten, but about one magnetic run in fifty ended in another state."}}, "run_times": {"relaxation_and_ground_state": ["The learned potential PET-MAD, first guess at the structure, which DFT may not use (10 atoms): 22 s on 4 vCPUs (Intel Xeon).", "Our DFT code, r²SCAN+rVV10 single point, 2 runs (10 atoms, 24 k-points): 9 s and 22 s (spin-polarised) on 4 vCPUs (Intel Xeon).", "Our DFT code, r²SCAN+rVV10 relaxation, 2 runs (10 atoms): 11 s (120 k-points, 2 steps) and 37 s (24 k-points, 10 steps) on 16 vCPUs (Intel Xeon).", "Our DFT code, r²SCAN+rVV10 single point with band energies (10 atoms, 32 k-points, bands at 84 k-points): 10 s on 16 vCPUs (Intel Xeon).", "Our DFT code, r²SCAN+rVV10 single point with band energies (10 atoms, 32 k-points, bands at 35 k-points): 23 s on 4 vCPUs (Intel Xeon).", "Our DFT code, r²SCAN+rVV10+SOC single point with band energies (10 atoms, 24 k-points, bands at 14 k-points): 20 s on 16 vCPUs (Intel Xeon).", "Together these used 26 vCPU-minutes."]}}